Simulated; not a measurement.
{"formula": "BaLaMg4Pt2", "space_group": "Amm2", "property": "relaxed structure and formation energy", "method": {"name": "r²SCAN", "program": "our DFT code", "known_error": "On alloys and other crystals with few anions or none in our tests, it missed measured formation enthalpies by 0.05 eV per atom and volumes by 1.5% on average. Its competing phases and elements may have used any of our builds. Put on one zero, their energies agreed within 0.13 meV per atom in nine of ten, but about one magnetic run in fifty ended in another state."}, "notes": ["A learned potential took the relaxation's first steps, and DFT finished it. No distortion of lower symmetry was looked for, except any that an order of spins or orbitals brings, so the crystal may be unstable against one.", "The values with spin–orbit coupling rest on a further run, with no atom moved. All the others leave it out. In our tests on six compounds, our DFT code and VASP differed by 0.01 eV per atom on average in the coupling's effect on the formation energy.", "The hull is built from a list of measured and predicted phases of these elements, in the same method. Most of those were relaxed by a learned potential and then loosely by DFT, which in a few left the potential's cell as it was.", "In our tests the cohesive energies of 22 transition metals missed by 0.4 eV per atom on average, and a compound carries its elements' errors in proportion.", "The states at the Fermi level are averaged over about 0.1 eV.", "A label such as Mg1 counts that element's sites, in the structure's order.", "Our list of phases has no other structure of this formula, so none was compared."], "structure": {"cell": {"a": 8.299, "b": 4.327, "c": 11.04}, "sites": [["Ba", "2a", 0, 0, 0], ["La", "2b", 0.5, 0, 0.1156], ["Mg", "4c", 0.1946, 0, 0.721], ["Mg", "4c", 0.3115, 0, 0.3928], ["Pt", "2a", 0, 0, 0.2788], ["Pt", "2b", 0.5, 0, 0.8285]], "relaxed_in": "r²SCAN", "before_relaxation": {"source": "a calculated one from the Open Quantum Materials Database", "space_group": "Amm2", "cell": {"a": 8.292, "b": 4.326, "c": 11.027}, "sites": [["Ba", "2a", 0, 0, 0], ["La", "2b", 0.5, 0, 0.1201], ["Mg", "4c", 0.1959, 0, 0.719], ["Mg", "4c", 0.3104, 0, 0.3991], ["Pt", "2a", 0, 0, 0.2814], ["Pt", "2b", 0.5, 0, 0.8306]]}}, "values": {"formation_energy_eV_per_atom": -0.658, "energy_above_hull_meV_per_atom": 28, "cohesive_energy_eV_per_atom": 3.68, "band_gap_eV": 0.0, "states_at_fermi_level_per_eV_per_atom": 0.57, "unenhanced_sommerfeld_coefficient_mJ_per_K2_per_mol_of_atoms": 1.35, "density_g_per_cm3": 6.4, "volume_Å3_per_atom": 24.77, "magnetic_order": "none", "formation_energy_with_spin_orbit_eV_per_atom": -0.64, "band_gap_with_spin_orbit_eV": 0.0, "states_at_fermi_level_with_spin_orbit_per_eV_per_atom": 0.56, "dimensions_of_bonding": 3, "is_polar": true, "nearest_neighbours_Å": {"Mg–Pt": 2.76, "Ba–Pt": 3.08, "La–Pt": 3.17}, "neighbours": {"Ba": "3 Pt (1 at 3.08 and 2 at 3.26 Å) and 10 Mg (2 at 3.48, 4 at 3.57 and 4 at 3.64 Å)", "La": "3 Pt (1 at 3.17 and 2 at 3.19 Å) and 10 Mg (2 at 3.44, 4 at 3.53 and 4 at 3.63 Å)", "Mg1": "3 Pt (2 at 2.77 and 1 at 2.80 Å), 3 Mg (2 at 3.04 and 1 at 3.23 Å), 3 Ba (1 at 3.48 and 2 at 3.64 Å) and 2 La at 3.53 Å", "Mg2": "3 Pt (2 at 2.76 and 1 at 2.88 Å), 3 Mg (2 at 3.04 and 1 at 3.13 Å), 3 La (1 at 3.44 and 2 at 3.63 Å) and 2 Ba at 3.57 Å", "Pt1": "6 Mg (4 at 2.77 and 2 at 2.88 Å) and 3 Ba (1 at 3.08 and 2 at 3.26 Å)", "Pt2": "6 Mg (4 at 2.76 and 2 at 2.80 Å) and 3 La (1 at 3.17 and 2 at 3.19 Å)"}, "lowest_mixture_of_other_formulas": [{"formula": "BaMg2Pt", "space_group": "Cmcm", "share_of_atoms": 0.5, "formation_energy_eV_per_atom": -0.619, "structure_is_from": "OQMD"}, {"formula": "LaMg2Pt", "space_group": "Cmcm", "share_of_atoms": 0.5, "formation_energy_eV_per_atom": -0.753, "structure_is_by_analogy": true}], "energy_above_that_mixture_meV_per_atom": 28}, "notes_on_the_results": {"notes": ["The formation energy is relative to bcc Ba, double hcp La, hcp Mg and fcc Pt.", "No lower state came from starting with parallel spins."]}, "run_times": {"relaxation_and_ground_state": ["The learned potential PET-MAD, first guess at the structure, which DFT may not use (8 atoms): 15 s on 4 vCPUs (AMD EPYC).", "Our DFT code, r²SCAN single point, 5 runs (8 atoms): from 14 s (192 k-points, light settings) to 33 s (480 k-points) on 4 vCPUs (AMD EPYC), summing to 2.2 min.", "Our DFT code, r²SCAN relaxation (8 atoms, 240 k-points, 5 steps): 14 s on 16 vCPUs (AMD EPYC).", "Our DFT code, r²SCAN single point with band energies (8 atoms, 240 k-points, bands at 193 k-points): 16 s on 16 vCPUs (AMD EPYC).", "Our DFT code, r²SCAN single point with density of states (8 atoms, 108 k-points, 864-point k-mesh for the density of states): 12 s on 16 vCPUs (AMD EPYC).", "Our DFT code, r²SCAN+SOC single point with density of states (8 atoms, 108 k-points, 864-point k-mesh for the density of states): 33 s on 16 vCPUs (AMD EPYC).", "Together these used 30 vCPU-minutes."]}}